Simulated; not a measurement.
{"material": "amorphous Al₀.₅Ge₀.₅O₁.₂₇N₀.₃₂ on GaN", "family": "amorphous insulators on GaN and silicon carbide", "design": {"channel": "GaN", "host": "Al", "guest": "Ge", "share": 0.5, "nitrogen": 0.2}, "what": "one periodic stack of amorphous Al₀.₅Ge₀.₅O₁.₂₇N₀.₃₂ and GaN(0001), with two interfaces", "formula": "Al25Ga120Ge25H18N137O71", "method": "Quenched from the melt with the learned potential PET-MAD, and partly relaxed in r²SCAN with the channel's inner planes held. The barriers use this stack's line-up, HSE06 edges for the channel, and dielectric-dependent PBE0 edges for the vibrating glass. The channel is two mirrored halves, whose backs are capped with hydrogen and face each other across a gap.", "check_against_measurements": {"summary": "Barriers for holes were compared with 18 photoemission values from three groups, mostly of simple oxides on GaN. A change of insulator within one group's values was 0.63 eV off, against 1.03 eV for predicting no change, but among the metal oxides alone it was hardly better than predicting no change. Barriers for electrons failed the same check (1.6 eV off, no better than no change), and oxynitrides, the interface's own dipole and the other properties are unchecked.", "properties": {"barrier for holes": {"bar": "missed, with an error in a change of 0.63 eV, where 0.5 was allowed and predicting no change gives 1.03", "least_change_taken_as_resolved": "0.65 eV"}}, "failed": {"barrier for electrons": "an error in a change of 1.63 eV, against a bar of 0.50 and 1.60 for predicting no change"}}, "known_limit": "Against 12 measured cases on GaN and SiC, ten of this method's conduction edges were within about 0.8 eV, as often high as low. MgO's was about 3 eV too low, and that of an oxide of Al and Ti 1.5 eV too high. So a change in the barrier for electrons between insulators was no better than predicting none.", "caveats": ["By our own rule, a cell is partly crystallised if its cations' strongest Bragg peak is over half a perfect crystal's. Glassy ones have 0.15 to 0.4 of it, and some lie between.", "The hybrid's gaps of these glasses can miss those of real films by about 2 eV either way. Silica's is 9.9 eV against a measured 8.9 (Afanas'ev and Stesmans, 2000), and MgO's barriers on GaN are 2.3 eV for holes and 0.1 for electrons, against a measured 1.2 and 2.8 (Supardan and colleagues, 2019)."], "against_photoemission": "This very pair wasn't compared. In the check's Al₂O₃ on GaN, the insulator's conduction edge over the channel's valence edge is 0.13 eV above the median of 3 series of measurements (whose values span 0.8 eV), and the barrier for holes is within 0.1 eV of the median of 2 series of measurements (whose values span 0.8 eV). In the check's Al₀.₆₄Ti₀.₃₆O₁.₆₈ on GaN, the insulator's conduction edge over the channel's valence edge is 1.55 eV above one group's measured value, and the barrier for holes is 0.66 eV above one group's measured value. Nitrogen moves the valence edge, and this design may miss by another amount.", "quench_ps": 13.8, "partly_crystallised": false, "strongest_bragg_peak_of_the_cations": 0.182, "barriers_ev": {"electrons": 0.922, "holes": 1.422}, "r2scan_gap_at_one_k_point_ev": 1.596, "largest_force_left_ev_angstrom": 0.035, "structure_from_learned_potential": {"lattice_angstrom": [[9.567, 5.524, 0.0], [-9.567, 5.524, 0.0], [0.0, 0.0, 47.841]], "sites_fractional": [["Ga", 0.9947, 0.4943, 0.5869], ["Ga", 0.1603, 0.8296, 0.5881], ["Ga", 0.9887, 0.9875, 0.5872], ["Ga", 0.1682, 0.3322, 0.5882], ["Ga", 0.3335, 0.6646, 0.5869], ["Ga", 0.3337, 0.1628, 0.5853], ["Ga", 0.5006, 0.4951, 0.5864], ["Ga", 0.6628, 0.8292, 0.5865], ["Ga", 0.4962, 0.9937, 0.585], ["Ga", 0.6628, 0.3264, 0.5864], ["Ga", 0.8289, 0.6607, 0.5841], ["Ga", 0.8313, 0.1604, 0.5837], ["N", 0.1644, 0.6622, 0.5746], ["N", 0.3287, 0.994, 0.5729], ["N", 0.161, 0.1609, 0.5758], ["N", 0.3317, 0.4962, 0.5741], ["N", 0.496, 0.8283, 0.5725], ["N", 0.4988, 0.3279, 0.5718], ["N", 0.6633, 0.665, 0.5724], ["N", 0.8295, 0.9943, 0.572], ["N", 0.6635, 0.1615, 0.5723], ["N", 0.829, 0.4927, 0.5723], ["N", 0.9953, 0.8286, 0.5719], ["N", 0.0028, 0.3294, 0.5733], ["Ga", 0.1665, 0.6665, 0.5331], ["Ga", 0.3323, 0.9988, 0.5323], ["Ga", 0.1654, 0.1659, 0.5331], ["Ga", 0.3332, 0.4996, 0.5327], ["Ga", 0.4997, 0.8326, 0.532], ["Ga", 0.5005, 0.333, 0.5318], ["Ga", 0.6662, 0.6669, 0.5321], ["Ga", 0.8329, 0.9987, 0.5318], ["Ga", 0.666, 0.1664, 0.5318], ["Ga", 0.8327, 0.4988, 0.5319], ["Ga", 0.9999, 0.8331, 0.532], ["Ga", 0.0013, 0.3334, 0.5324], ["N", 0.0, 0.5, 0.5188], ["N", 0.1667, 0.8333, 0.5188], ["N", 0.0, 0.0, 0.5188], ["N", 0.1667, 0.3333, 0.5188], ["N", 0.3333, 0.6667, 0.5188], ["N", 0.3333, 0.1667, 0.5188], ["N", 0.5, 0.5, 0.5188], ["N", 0.6667, 0.8333, 0.5188], ["N", 0.5, 0.0, 0.5188], ["N", 0.6667, 0.3333, 0.5188], ["N", 0.8333, 0.6667, 0.5188], ["N", 0.8333, 0.1667, 0.5188], ["Ga", 0.0, 0.5, 0.4779], ["Ga", 0.1667, 0.8333, 0.4779], ["Ga", 0.0, 0.0, 0.4779], ["Ga", 0.1667, 0.3333, 0.4779], ["Ga", 0.3333, 0.6667, 0.4779], ["Ga", 0.3333, 0.1667, 0.4779], ["Ga", 0.5, 0.5, 0.4779], ["Ga", 0.6667, 0.8333, 0.4779], ["Ga", 0.5, 0.0, 0.4779], ["Ga", 0.6667, 0.3333, 0.4779], ["Ga", 0.8333, 0.6667, 0.4779], ["Ga", 0.8333, 0.1667, 0.4779], ["N", 0.1667, 0.6667, 0.4645], ["N", 0.3333, 1.0, 0.4645], ["N", 0.1667, 0.1667, 0.4645], ["N", 0.3333, 0.5, 0.4645], ["N", 0.5, 0.8333, 0.4645], ["N", 0.5, 0.3333, 0.4645], ["N", 0.6667, 0.6667, 0.4645], ["N", 0.8333, 1.0, 0.4645], ["N", 0.6667, 0.1667, 0.4645], ["N", 0.8333, 0.5, 0.4645], ["N", 0.0, 0.8333, 0.4645], ["N", 1.0, 0.3333, 0.4645], ["Ga", 0.1667, 0.6667, 0.4236], ["Ga", 0.3333, 1.0, 0.4236], ["Ga", 0.1667, 0.1667, 0.4236], ["Ga", 0.3333, 0.5, 0.4236], ["Ga", 0.5, 0.8333, 0.4236], ["Ga", 0.5, 0.3333, 0.4236], ["Ga", 0.6667, 0.6667, 0.4236], ["Ga", 0.8333, 1.0, 0.4236], ["Ga", 0.6667, 0.1667, 0.4236], ["Ga", 0.8333, 0.5, 0.4236], ["Ga", 0.0, 0.8333, 0.4236], ["Ga", 1.0, 0.3333, 0.4236], ["N", 0.0, 0.5, 0.4102], ["N", 0.1667, 0.8333, 0.4102], ["N", 0.0, 0.0, 0.4102], ["N", 0.1667, 0.3333, 0.4102], ["N", 0.3333, 0.6667, 0.4102], ["N", 0.3333, 0.1667, 0.4102], ["N", 0.5, 0.5, 0.4102], ["N", 0.6667, 0.8333, 0.4102], ["N", 0.5, 0.0, 0.4102], ["N", 0.6667, 0.3333, 0.4102], ["N", 0.8333, 0.6667, 0.4102], ["N", 0.8333, 0.1667, 0.4102], ["Ga", 0.0, 0.5, 0.3693], ["Ga", 0.1667, 0.8333, 0.3693], ["Ga", 0.0, 0.0, 0.3693], ["Ga", 0.1667, 0.3333, 0.3693], ["Ga", 0.3333, 0.6667, 0.3693], ["Ga", 0.3333, 0.1667, 0.3693], ["Ga", 0.5, 0.5, 0.3693], ["Ga", 0.6667, 0.8333, 0.3693], ["Ga", 0.5, 0.0, 0.3693], ["Ga", 0.6667, 0.3333, 0.3693], ["Ga", 0.8333, 0.6667, 0.3693], ["Ga", 0.8333, 0.1667, 0.3693], ["N", 0.1667, 0.6667, 0.3559], ["N", 0.3333, 1.0, 0.3559], ["N", 0.1667, 0.1667, 0.3559], ["N", 0.3333, 0.5, 0.3559], ["N", 0.5, 0.8333, 0.3559], ["N", 0.5, 0.3333, 0.3559], ["N", 0.6667, 0.6667, 0.3559], ["N", 0.8333, 1.0, 0.3559], ["N", 0.6667, 0.1667, 0.3559], ["N", 0.8333, 0.5, 0.3559], ["N", 0.0, 0.8333, 0.3559], ["N", 1.0, 0.3333, 0.3559], ["H", 0.3333, 1.0, 0.3346], ["H", 0.1667, 0.1667, 0.3346], ["H", 0.3333, 0.5, 0.3346], ["H", 0.5, 0.8333, 0.3346], ["H", 0.6667, 0.6667, 0.3346], ["H", 0.6667, 0.1667, 0.3346], ["H", 0.8333, 0.5, 0.3346], ["H", 0.0, 0.8333, 0.3346], ["H", 1.0, 0.3333, 0.3346], ["Ga", 0.0017, 0.5014, 0.0015], ["Ga", 0.165, 0.8281, 0.9973], ["Ga", 0.0017, 0.0035, 0.0012], ["Ga", 0.1648, 0.3324, 0.0024], ["Ga", 0.3324, 0.6667, 0.998], ["Ga", 0.3439, 0.171, 0.0002], ["Ga", 0.4984, 0.4984, 0.0028], ["Ga", 0.6663, 0.8355, 0.0003], ["Ga", 0.5015, 0.9984, 0.9977], ["Ga", 0.6723, 0.3412, 0.0013], ["Ga", 0.8338, 0.6744, 0.0029], ["Ga", 0.8318, 0.1664, 0.9977], ["N", 0.1685, 0.6673, 0.0136], ["N", 0.3323, 0.9973, 0.0118], ["N", 0.1732, 0.1676, 0.0131], ["N", 0.3316, 0.5005, 0.0142], ["N", 0.4984, 0.832, 0.013], ["N", 0.505, 0.3357, 0.0152], ["N", 0.6645, 0.6676, 0.0141], ["N", 0.8344, 0.0019, 0.0142], ["N", 0.6677, 0.1704, 0.0124], ["N", 0.8373, 0.5073, 0.0146], ["N", 0.0045, 0.8381, 0.0134], ["N", 0.9975, 0.3321, 0.0136], ["Ga", 0.1677, 0.6674, 0.0539], ["Ga", 0.3333, 0.9988, 0.0531], ["Ga", 0.168, 0.1665, 0.0543], ["Ga", 0.3329, 0.501, 0.0545], ["Ga", 0.4993, 0.833, 0.0536], ["Ga", 0.5007, 0.3332, 0.0552], ["Ga", 0.6663, 0.6674, 0.0548], ["Ga", 0.8333, 0.0006, 0.0542], ["Ga", 0.6669, 0.1665, 0.0534], ["Ga", 0.8339, 0.5006, 0.0549], ["Ga", 0.0021, 0.8346, 0.0542], ["Ga", 0.9986, 0.3325, 0.0543], ["N", 0.0, 0.5, 0.0677], ["N", 0.1667, 0.8333, 0.0677], ["N", 0.0, 0.0, 0.0677], ["N", 0.1667, 0.3333, 0.0677], ["N", 0.3333, 0.6667, 0.0677], ["N", 0.3333, 0.1667, 0.0677], ["N", 0.5, 0.5, 0.0677], ["N", 0.6667, 0.8333, 0.0677], ["N", 0.5, 0.0, 0.0677], ["N", 0.6667, 0.3333, 0.0677], ["N", 0.8333, 0.6667, 0.0677], ["N", 0.8333, 0.1667, 0.0677], ["Ga", 0.0, 0.5, 0.1086], ["Ga", 0.1667, 0.8333, 0.1086], ["Ga", 0.0, 0.0, 0.1086], ["Ga", 0.1667, 0.3333, 0.1086], ["Ga", 0.3333, 0.6667, 0.1086], ["Ga", 0.3333, 0.1667, 0.1086], ["Ga", 0.5, 0.5, 0.1086], ["Ga", 0.6667, 0.8333, 0.1086], ["Ga", 0.5, 0.0, 0.1086], ["Ga", 0.6667, 0.3333, 0.1086], ["Ga", 0.8333, 0.6667, 0.1086], ["Ga", 0.8333, 0.1667, 0.1086], ["N", 0.1667, 0.6667, 0.122], ["N", 0.3333, 1.0, 0.122], ["N", 0.1667, 0.1667, 0.122], ["N", 0.3333, 0.5, 0.122], ["N", 0.5, 0.8333, 0.122], ["N", 0.5, 0.3333, 0.122], ["N", 0.6667, 0.6667, 0.122], ["N", 0.8333, 1.0, 0.122], ["N", 0.6667, 0.1667, 0.122], ["N", 0.8333, 0.5, 0.122], ["N", 0.0, 0.8333, 0.122], ["N", 1.0, 0.3333, 0.122], ["Ga", 0.1667, 0.6667, 0.1629], ["Ga", 0.3333, 1.0, 0.1629], ["Ga", 0.1667, 0.1667, 0.1629], ["Ga", 0.3333, 0.5, 0.1629], ["Ga", 0.5, 0.8333, 0.1629], ["Ga", 0.5, 0.3333, 0.1629], ["Ga", 0.6667, 0.6667, 0.1629], ["Ga", 0.8333, 1.0, 0.1629], ["Ga", 0.6667, 0.1667, 0.1629], ["Ga", 0.8333, 0.5, 0.1629], ["Ga", 0.0, 0.8333, 0.1629], ["Ga", 1.0, 0.3333, 0.1629], ["N", 0.0, 0.5, 0.1762], ["N", 0.1667, 0.8333, 0.1762], ["N", 0.0, 0.0, 0.1762], ["N", 0.1667, 0.3333, 0.1762], ["N", 0.3333, 0.6667, 0.1762], ["N", 0.3333, 0.1667, 0.1762], ["N", 0.5, 0.5, 0.1762], ["N", 0.6667, 0.8333, 0.1762], ["N", 0.5, 0.0, 0.1762], ["N", 0.6667, 0.3333, 0.1762], ["N", 0.8333, 0.6667, 0.1762], ["N", 0.8333, 0.1667, 0.1762], ["Ga", 0.0, 0.5, 0.2172], ["Ga", 0.1667, 0.8333, 0.2172], ["Ga", 0.0, 0.0, 0.2172], ["Ga", 0.1667, 0.3333, 0.2172], ["Ga", 0.3333, 0.6667, 0.2172], ["Ga", 0.3333, 0.1667, 0.2172], ["Ga", 0.5, 0.5, 0.2172], ["Ga", 0.6667, 0.8333, 0.2172], ["Ga", 0.5, 0.0, 0.2172], ["Ga", 0.6667, 0.3333, 0.2172], ["Ga", 0.8333, 0.6667, 0.2172], ["Ga", 0.8333, 0.1667, 0.2172], ["N", 0.1667, 0.6667, 0.2305], ["N", 0.3333, 1.0, 0.2305], ["N", 0.1667, 0.1667, 0.2305], ["N", 0.3333, 0.5, 0.2305], ["N", 0.5, 0.8333, 0.2305], ["N", 0.5, 0.3333, 0.2305], ["N", 0.6667, 0.6667, 0.2305], ["N", 0.8333, 1.0, 0.2305], ["N", 0.6667, 0.1667, 0.2305], ["N", 0.8333, 0.5, 0.2305], ["N", 0.0, 0.8333, 0.2305], ["N", 1.0, 0.3333, 0.2305], ["H", 0.3333, 1.0, 0.2519], ["H", 0.1667, 0.1667, 0.2519], ["H", 0.3333, 0.5, 0.2519], ["H", 0.5, 0.8333, 0.2519], ["H", 0.6667, 0.6667, 0.2519], ["H", 0.6667, 0.1667, 0.2519], ["H", 0.8333, 0.5, 0.2519], ["H", 0.0, 0.8333, 0.2519], ["H", 1.0, 0.3333, 0.2519], ["Ge", 0.1447, 0.8667, 0.9261], ["O", 0.8681, 0.8074, 0.779], ["O", 0.8397, 0.2852, 0.9039], ["O", 0.1231, 0.8303, 0.6243], ["Ge", 0.3866, 0.8515, 0.8482], ["Ge", 0.2866, 0.5274, 0.6494], ["O", 0.6332, 0.4088, 0.8163], ["O", 0.3345, 0.4236, 0.9154], ["Al", 0.7987, 0.4664, 0.7972], ["O", 0.0504, 0.7743, 0.8624], ["Al", 0.9399, 0.0049, 0.8954], ["O", 0.1896, 0.1057, 0.8678], ["Al", 0.1657, 0.9555, 0.8524], ["O", 0.0562, 0.9541, 0.8218], ["O", 0.8231, 0.6446, 0.6228], ["O", 0.1571, 0.3147, 0.9628], ["O", 0.5705, 0.5647, 0.7817], ["O", 0.3082, 0.361, 0.7308], ["O", 0.9641, 0.5557, 0.7071], ["N", 0.9763, 0.8571, 0.9115], ["Al", 0.9687, 0.807, 0.6379], ["Ge", 0.1684, 0.3638, 0.9009], ["Al", 0.4679, 0.4013, 0.8021], ["Ge", 0.8594, 0.5534, 0.9499], ["O", 0.0979, 0.7836, 0.7559], ["O", 0.3818, 0.296, 0.6774], ["O", 0.6605, 0.526, 0.6722], ["N", 0.8347, 0.1518, 0.9587], ["O", 0.5516, 0.6885, 0.8782], ["O", 0.0027, 0.1849, 0.8098], ["O", 0.9764, 0.5026, 0.9629], ["N", 0.519, 0.9932, 0.9587], ["N", 0.0475, 0.1839, 0.9098], ["N", 0.9018, 0.5722, 0.9136], ["N", 0.6634, 0.3124, 0.6281], ["Ge", 0.2829, 0.6982, 0.6956], ["N", 0.2897, 0.0795, 0.7255], ["O", 0.9458, 0.4904, 0.8619], ["Al", 0.2625, 0.5194, 0.8378], ["O", 0.5578, 0.2392, 0.9206], ["Ge", 0.4286, 0.7673, 0.7503], ["O", 0.6414, 0.2547, 0.8643], ["O", 0.3696, 0.6762, 0.6262], ["N", 0.2481, 0.6787, 0.8461], ["O", 0.3601, 0.1781, 0.6238], ["O", 0.2187, 0.3548, 0.6311], ["Al", 0.3216, 0.4693, 0.95], ["O", 0.486, 0.9911, 0.6242], ["N", 0.1691, 0.5719, 0.669], ["O", 0.1654, 0.1185, 0.771], ["O", 0.3296, 0.9695, 0.8455], ["Ge", 0.6615, 0.1972, 0.8966], ["O", 0.443, 0.8116, 0.6797], ["O", 0.4033, 0.5445, 0.675], ["O", 0.2912, 0.033, 0.9212], ["O", 0.2046, 0.7613, 0.9085], ["O", 0.6018, 0.5436, 0.7194], ["Ge", 0.5814, 0.5545, 0.8872], ["O", 0.522, 0.4812, 0.623], ["O", 0.9487, 0.098, 0.6675], ["O", 0.8252, 0.1519, 0.6226], ["N", 0.8542, 0.3, 0.6745], ["Al", 0.5486, 0.68, 0.8023], ["O", 0.1779, 0.0657, 0.6659], ["N", 0.9341, 0.6394, 0.814], ["O", 0.4532, 0.0971, 0.6738], ["Ge", 0.3176, 0.1102, 0.6892], ["O", 0.9307, 0.9395, 0.6246], ["Ge", 0.1915, 0.6541, 0.939], ["Al", 0.6805, 0.9935, 0.9402], ["Al", 0.5172, 0.8672, 0.6442], ["O", 0.1296, 0.3839, 0.7684], ["Al", 0.3045, 0.2173, 0.748], ["O", 0.4596, 0.4578, 0.9654], ["N", 0.3084, 0.6224, 0.9594], ["O", 0.6551, 0.8604, 0.624], ["Al", 0.5365, 0.3736, 0.9442], ["Ge", 0.9055, 0.1802, 0.6929], ["N", 0.0482, 0.3387, 0.7099], ["Ge", 0.8236, 0.302, 0.638], ["Ge", 0.0597, 0.6291, 0.8402], ["N", 0.1224, 0.4929, 0.9118], ["O", 0.4641, 0.7509, 0.785], ["O", 0.4827, 0.3898, 0.8659], ["O", 0.1023, 0.4697, 0.8203], ["Ge", 0.1249, 0.1297, 0.8045], ["O", 0.3004, 0.2547, 0.8197], ["O", 0.7988, 0.9456, 0.9197], ["Ge", 0.9006, 0.6976, 0.8885], ["Al", 0.4922, 0.4668, 0.6892], ["Al", 0.2501, 0.9058, 0.7369], ["O", 0.5775, 0.8113, 0.7302], ["O", 0.6096, 0.0288, 0.9067], ["Ge", 0.0083, 0.4513, 0.6881], ["Al", 0.8408, 0.853, 0.9454], ["Al", 0.813, 0.9947, 0.6435], ["O", 0.7189, 0.8048, 0.6838], ["O", 0.9298, 0.7497, 0.6724], ["Al", 0.4907, 0.1436, 0.6392], ["O", 0.8503, 0.9319, 0.8647], ["Al", 0.3023, 0.2753, 0.8577], ["Al", 0.0195, 0.727, 0.6995], ["O", 0.9937, 0.0075, 0.9615], ["O", 0.7833, 0.0606, 0.7164], ["Ge", 0.1926, 0.4257, 0.7336], ["O", 0.7104, 0.7681, 0.8233], ["O", 0.8571, 0.3472, 0.7926], ["N", 0.285, 0.6199, 0.7296], ["N", 0.7439, 0.594, 0.8677], ["Al", 0.6006, 0.4877, 0.7529], ["O", 0.8403, 0.6973, 0.9626], ["O", 0.6685, 0.992, 0.6655], ["O", 0.6095, 0.5162, 0.9204], ["O", 0.6865, 0.8443, 0.9623], ["O", 0.6951, 0.4152, 0.9635], ["Ge", 0.9957, 0.1711, 0.9464], ["Al", 0.6502, 0.4076, 0.8535], ["Ge", 0.9206, 0.7161, 0.7568], ["O", 0.555, 0.8881, 0.8451], ["Al", 0.672, 0.4948, 0.6371], ["Ge", 0.884, 0.7818, 0.8148], ["O", 0.9682, 0.4504, 0.6239], ["Al", 0.6742, 0.8307, 0.8573], ["O", 0.414, 0.5307, 0.8216], ["N", 0.144, 0.7819, 0.9587], ["O", 0.8902, 0.7396, 0.7219], ["Ge", 0.0098, 0.3398, 0.7954], ["Ge", 0.6535, 0.9044, 0.6991], ["Ge", 0.9587, 0.4596, 0.8982], ["Al", 0.2644, 0.2271, 0.6476], ["O", 0.4197, 0.2036, 0.9634], ["O", 0.3927, 0.9018, 0.7494], ["O", 0.2221, 0.382, 0.8637], ["O", 0.7818, 0.5324, 0.7634], ["O", 0.4655, 0.3214, 0.7678], ["Al", 0.7596, 0.6794, 0.6935], ["O", 0.2046, 0.8111, 0.7027], ["Ge", 0.4445, 0.0816, 0.9411]]}, "structure_after_r2scan": {"lattice_angstrom": [[9.567, 5.524, 0.0], [-9.567, 5.524, 0.0], [0.0, 0.0, 47.841]], "sites_fractional": [["Ga", 0.996, 0.4958, 0.5867], ["Ga", 0.1614, 0.8312, 0.5881], ["Ga", 0.9898, 0.9895, 0.5871], ["Ga", 0.1692, 0.3339, 0.588], ["Ga", 0.3351, 0.6664, 0.587], ["Ga", 0.3348, 0.1643, 0.5854], ["Ga", 0.5019, 0.4965, 0.5864], ["Ga", 0.6642, 0.8312, 0.5866], ["Ga", 0.4974, 0.9952, 0.585], ["Ga", 0.6639, 0.328, 0.5863], ["Ga", 0.8301, 0.6621, 0.584], ["Ga", 0.8324, 0.1621, 0.5838], ["N", 0.1657, 0.6638, 0.5747], ["N", 0.3299, 0.9955, 0.573], ["N", 0.1624, 0.1626, 0.5758], ["N", 0.3331, 0.4978, 0.5741], ["N", 0.4973, 0.83, 0.5725], ["N", 0.4999, 0.3293, 0.5717], ["N", 0.6644, 0.6666, 0.5725], ["N", 0.8306, 0.9961, 0.572], ["N", 0.6648, 0.163, 0.5723], ["N", 0.8301, 0.4942, 0.5723], ["N", 0.9963, 0.8302, 0.5719], ["N", 0.0037, 0.3309, 0.5732], ["Ga", 0.1666, 0.6668, 0.5332], ["Ga", 0.3324, 0.9989, 0.5323], ["Ga", 0.1656, 0.1661, 0.5331], ["Ga", 0.3334, 0.4998, 0.5327], ["Ga", 0.4999, 0.8328, 0.532], ["Ga", 0.5007, 0.3332, 0.5318], ["Ga", 0.6663, 0.6671, 0.5321], ["Ga", 0.8329, 0.9989, 0.5318], ["Ga", 0.666, 0.1666, 0.5318], ["Ga", 0.8328, 0.4989, 0.5319], ["Ga", 0.9999, 0.8332, 0.5319], ["Ga", 0.0014, 0.3336, 0.5323], ["N", 0.0, 0.5, 0.5188], ["N", 0.1667, 0.8333, 0.5188], ["N", 0.0, 0.0, 0.5188], ["N", 0.1667, 0.3333, 0.5188], ["N", 0.3333, 0.6667, 0.5188], ["N", 0.3333, 0.1667, 0.5188], ["N", 0.5, 0.5, 0.5188], ["N", 0.6667, 0.8333, 0.5188], ["N", 0.5, 0.0, 0.5188], ["N", 0.6667, 0.3333, 0.5188], ["N", 0.8333, 0.6667, 0.5188], ["N", 0.8333, 0.1667, 0.5188], ["Ga", 0.0, 0.5, 0.4779], ["Ga", 0.1667, 0.8333, 0.4779], ["Ga", 0.0, 0.0, 0.4779], ["Ga", 0.1667, 0.3333, 0.4779], ["Ga", 0.3333, 0.6667, 0.4779], ["Ga", 0.3333, 0.1667, 0.4779], ["Ga", 0.5, 0.5, 0.4779], ["Ga", 0.6667, 0.8333, 0.4779], ["Ga", 0.5, 0.0, 0.4779], ["Ga", 0.6667, 0.3333, 0.4779], ["Ga", 0.8333, 0.6667, 0.4779], ["Ga", 0.8333, 0.1667, 0.4779], ["N", 0.1667, 0.6667, 0.4645], ["N", 0.3333, 1.0, 0.4645], ["N", 0.1667, 0.1667, 0.4645], ["N", 0.3333, 0.5, 0.4645], ["N", 0.5, 0.8333, 0.4645], ["N", 0.5, 0.3333, 0.4645], ["N", 0.6667, 0.6667, 0.4645], ["N", 0.8333, 1.0, 0.4645], ["N", 0.6667, 0.1667, 0.4645], ["N", 0.8333, 0.5, 0.4645], ["N", 0.0, 0.8333, 0.4645], ["N", 1.0, 0.3333, 0.4645], ["Ga", 0.1667, 0.6667, 0.4236], ["Ga", 0.3333, 1.0, 0.4236], ["Ga", 0.1667, 0.1667, 0.4236], ["Ga", 0.3333, 0.5, 0.4236], ["Ga", 0.5, 0.8333, 0.4236], ["Ga", 0.5, 0.3333, 0.4236], ["Ga", 0.6667, 0.6667, 0.4236], ["Ga", 0.8333, 1.0, 0.4236], ["Ga", 0.6667, 0.1667, 0.4236], ["Ga", 0.8333, 0.5, 0.4236], ["Ga", 0.0, 0.8333, 0.4236], ["Ga", 1.0, 0.3333, 0.4236], ["N", 0.0, 0.5, 0.4102], ["N", 0.1667, 0.8333, 0.4102], ["N", 0.0, 0.0, 0.4102], ["N", 0.1667, 0.3333, 0.4102], ["N", 0.3333, 0.6667, 0.4102], ["N", 0.3333, 0.1667, 0.4102], ["N", 0.5, 0.5, 0.4102], ["N", 0.6667, 0.8333, 0.4102], ["N", 0.5, 0.0, 0.4102], ["N", 0.6667, 0.3333, 0.4102], ["N", 0.8333, 0.6667, 0.4102], ["N", 0.8333, 0.1667, 0.4102], ["Ga", 0.0, 0.5, 0.3693], ["Ga", 0.1667, 0.8333, 0.3693], ["Ga", 0.0, 0.0, 0.3693], ["Ga", 0.1667, 0.3333, 0.3693], ["Ga", 0.3333, 0.6667, 0.3693], ["Ga", 0.3333, 0.1667, 0.3693], ["Ga", 0.5, 0.5, 0.3693], ["Ga", 0.6667, 0.8333, 0.3693], ["Ga", 0.5, 0.0, 0.3693], ["Ga", 0.6667, 0.3333, 0.3693], ["Ga", 0.8333, 0.6667, 0.3693], ["Ga", 0.8333, 0.1667, 0.3693], ["N", 0.1667, 0.6667, 0.3559], ["N", 0.3333, 1.0, 0.3559], ["N", 0.1667, 0.1667, 0.3559], ["N", 0.3333, 0.5, 0.3559], ["N", 0.5, 0.8333, 0.3559], ["N", 0.5, 0.3333, 0.3559], ["N", 0.6667, 0.6667, 0.3559], ["N", 0.8333, 1.0, 0.3559], ["N", 0.6667, 0.1667, 0.3559], ["N", 0.8333, 0.5, 0.3559], ["N", 0.0, 0.8333, 0.3559], ["N", 1.0, 0.3333, 0.3559], ["H", 0.3333, 1.0, 0.3346], ["H", 0.1667, 0.1667, 0.3346], ["H", 0.3333, 0.5, 0.3346], ["H", 0.5, 0.8333, 0.3346], ["H", 0.6667, 0.6667, 0.3346], ["H", 0.6667, 0.1667, 0.3346], ["H", 0.8333, 0.5, 0.3346], ["H", 0.0, 0.8333, 0.3346], ["H", 1.0, 0.3333, 0.3346], ["Ga", 0.003, 0.5042, 0.0013], ["Ga", 0.1661, 0.8317, 0.9978], ["Ga", 0.0016, 0.0051, 0.0011], ["Ga", 0.1653, 0.334, 0.0024], ["Ga", 0.3325, 0.6681, 0.9982], ["Ga", 0.3442, 0.1725, 0.0001], ["Ga", 0.4985, 0.4998, 0.0027], ["Ga", 0.6668, 0.8372, 0.0002], ["Ga", 0.502, 0.0002, 0.9975], ["Ga", 0.6723, 0.3423, 0.0014], ["Ga", 0.8344, 0.6759, 0.0028], ["Ga", 0.8319, 0.1679, 0.9976], ["N", 0.1688, 0.6695, 0.0137], ["N", 0.3341, 0.0003, 0.012], ["N", 0.1734, 0.1691, 0.013], ["N", 0.332, 0.5017, 0.0142], ["N", 0.4991, 0.8339, 0.0129], ["N", 0.5053, 0.3372, 0.015], ["N", 0.665, 0.6688, 0.0139], ["N", 0.8349, 0.0036, 0.0142], ["N", 0.6684, 0.1721, 0.0124], ["N", 0.8379, 0.5087, 0.0142], ["N", 0.0041, 0.8397, 0.0135], ["N", 0.9982, 0.3346, 0.0133], ["Ga", 0.1677, 0.6676, 0.054], ["Ga", 0.3336, 0.9994, 0.0532], ["Ga", 0.168, 0.1666, 0.0542], ["Ga", 0.3329, 0.5011, 0.0546], ["Ga", 0.4994, 0.8333, 0.0536], ["Ga", 0.5006, 0.3333, 0.0551], ["Ga", 0.6663, 0.6675, 0.0547], ["Ga", 0.8333, 0.0008, 0.0543], ["Ga", 0.6669, 0.1667, 0.0535], ["Ga", 0.834, 0.5009, 0.0548], ["Ga", 0.0019, 0.8348, 0.0543], ["Ga", 0.9986, 0.3328, 0.0542], ["N", 0.0, 0.5, 0.0677], ["N", 0.1667, 0.8333, 0.0677], ["N", 0.0, 0.0, 0.0677], ["N", 0.1667, 0.3333, 0.0677], ["N", 0.3333, 0.6667, 0.0677], ["N", 0.3333, 0.1667, 0.0677], ["N", 0.5, 0.5, 0.0677], ["N", 0.6667, 0.8333, 0.0677], ["N", 0.5, 0.0, 0.0677], ["N", 0.6667, 0.3333, 0.0677], ["N", 0.8333, 0.6667, 0.0677], ["N", 0.8333, 0.1667, 0.0677], ["Ga", 0.0, 0.5, 0.1086], ["Ga", 0.1667, 0.8333, 0.1086], ["Ga", 0.0, 0.0, 0.1086], ["Ga", 0.1667, 0.3333, 0.1086], ["Ga", 0.3333, 0.6667, 0.1086], ["Ga", 0.3333, 0.1667, 0.1086], ["Ga", 0.5, 0.5, 0.1086], ["Ga", 0.6667, 0.8333, 0.1086], ["Ga", 0.5, 0.0, 0.1086], ["Ga", 0.6667, 0.3333, 0.1086], ["Ga", 0.8333, 0.6667, 0.1086], ["Ga", 0.8333, 0.1667, 0.1086], ["N", 0.1667, 0.6667, 0.122], ["N", 0.3333, 1.0, 0.122], ["N", 0.1667, 0.1667, 0.122], ["N", 0.3333, 0.5, 0.122], ["N", 0.5, 0.8333, 0.122], ["N", 0.5, 0.3333, 0.122], ["N", 0.6667, 0.6667, 0.122], ["N", 0.8333, 1.0, 0.122], ["N", 0.6667, 0.1667, 0.122], ["N", 0.8333, 0.5, 0.122], ["N", 0.0, 0.8333, 0.122], ["N", 1.0, 0.3333, 0.122], ["Ga", 0.1667, 0.6667, 0.1629], ["Ga", 0.3333, 1.0, 0.1629], ["Ga", 0.1667, 0.1667, 0.1629], ["Ga", 0.3333, 0.5, 0.1629], ["Ga", 0.5, 0.8333, 0.1629], ["Ga", 0.5, 0.3333, 0.1629], ["Ga", 0.6667, 0.6667, 0.1629], ["Ga", 0.8333, 1.0, 0.1629], ["Ga", 0.6667, 0.1667, 0.1629], ["Ga", 0.8333, 0.5, 0.1629], ["Ga", 0.0, 0.8333, 0.1629], ["Ga", 1.0, 0.3333, 0.1629], ["N", 0.0, 0.5, 0.1762], ["N", 0.1667, 0.8333, 0.1762], ["N", 0.0, 0.0, 0.1762], ["N", 0.1667, 0.3333, 0.1762], ["N", 0.3333, 0.6667, 0.1762], ["N", 0.3333, 0.1667, 0.1762], ["N", 0.5, 0.5, 0.1762], ["N", 0.6667, 0.8333, 0.1762], ["N", 0.5, 0.0, 0.1762], ["N", 0.6667, 0.3333, 0.1762], ["N", 0.8333, 0.6667, 0.1762], ["N", 0.8333, 0.1667, 0.1762], ["Ga", 0.0, 0.5, 0.2172], ["Ga", 0.1667, 0.8333, 0.2172], ["Ga", 0.0, 0.0, 0.2172], ["Ga", 0.1667, 0.3333, 0.2172], ["Ga", 0.3333, 0.6667, 0.2172], ["Ga", 0.3333, 0.1667, 0.2172], ["Ga", 0.5, 0.5, 0.2172], ["Ga", 0.6667, 0.8333, 0.2172], ["Ga", 0.5, 0.0, 0.2172], ["Ga", 0.6667, 0.3333, 0.2172], ["Ga", 0.8333, 0.6667, 0.2172], ["Ga", 0.8333, 0.1667, 0.2172], ["N", 0.1667, 0.6667, 0.2305], ["N", 0.3333, 1.0, 0.2305], ["N", 0.1667, 0.1667, 0.2305], ["N", 0.3333, 0.5, 0.2305], ["N", 0.5, 0.8333, 0.2305], ["N", 0.5, 0.3333, 0.2305], ["N", 0.6667, 0.6667, 0.2305], ["N", 0.8333, 1.0, 0.2305], ["N", 0.6667, 0.1667, 0.2305], ["N", 0.8333, 0.5, 0.2305], ["N", 0.0, 0.8333, 0.2305], ["N", 1.0, 0.3333, 0.2305], ["H", 0.3333, 1.0, 0.2519], ["H", 0.1667, 0.1667, 0.2519], ["H", 0.3333, 0.5, 0.2519], ["H", 0.5, 0.8333, 0.2519], ["H", 0.6667, 0.6667, 0.2519], ["H", 0.6667, 0.1667, 0.2519], ["H", 0.8333, 0.5, 0.2519], ["H", 0.0, 0.8333, 0.2519], ["H", 1.0, 0.3333, 0.2519], ["Ge", 0.1447, 0.8702, 0.9263], ["O", 0.8739, 0.817, 0.7788], ["O", 0.8398, 0.2875, 0.9029], ["O", 0.1251, 0.8346, 0.6243], ["Ge", 0.3917, 0.8586, 0.847], ["Ge", 0.2886, 0.5316, 0.6495], ["O", 0.6386, 0.4183, 0.8159], ["O", 0.3339, 0.4251, 0.9153], ["Al", 0.8045, 0.4753, 0.797], ["O", 0.0545, 0.7825, 0.8624], ["Al", 0.9395, 0.0071, 0.8955], ["O", 0.1988, 0.114, 0.8674], ["Al", 0.1709, 0.9628, 0.852], ["O", 0.0607, 0.9625, 0.8216], ["O", 0.8256, 0.6477, 0.6227], ["O", 0.1572, 0.3165, 0.9627], ["O", 0.5733, 0.5726, 0.7812], ["O", 0.3113, 0.3671, 0.7309], ["O", 0.9674, 0.5636, 0.7068], ["N", 0.9754, 0.8594, 0.9117], ["Al", 0.97, 0.8105, 0.6376], ["Ge", 0.1684, 0.3657, 0.9005], ["Al", 0.4728, 0.4094, 0.8017], ["Ge", 0.8552, 0.5543, 0.9491], ["O", 0.1028, 0.7921, 0.7559], ["O", 0.3907, 0.3037, 0.6773], ["O", 0.6658, 0.5334, 0.672], ["N", 0.8363, 0.1558, 0.9585], ["O", 0.5556, 0.6964, 0.8781], ["O", 0.0075, 0.1929, 0.8097], ["O", 0.9826, 0.5157, 0.9623], ["N", 0.5223, 0.9989, 0.9585], ["N", 0.0496, 0.1853, 0.9097], ["N", 0.898, 0.571, 0.913], ["N", 0.666, 0.3159, 0.628], ["Ge", 0.2861, 0.7041, 0.6955], ["N", 0.2957, 0.0872, 0.7254], ["O", 0.9498, 0.4981, 0.8616], ["Al", 0.2666, 0.5269, 0.8377], ["O", 0.5575, 0.2426, 0.9202], ["Ge", 0.4311, 0.7734, 0.7504], ["O", 0.6429, 0.2618, 0.8639], ["O", 0.3723, 0.6798, 0.6262], ["N", 0.2524, 0.6861, 0.8463], ["O", 0.3637, 0.1816, 0.6238], ["O", 0.2218, 0.359, 0.6314], ["Al", 0.3205, 0.4711, 0.9498], ["O", 0.4885, 0.9942, 0.6242], ["N", 0.1721, 0.5768, 0.6692], ["O", 0.1716, 0.1239, 0.771], ["O", 0.3327, 0.9747, 0.8438], ["Ge", 0.6614, 0.202, 0.896], ["O", 0.4466, 0.817, 0.6797], ["O", 0.4058, 0.5495, 0.675], ["O", 0.2946, 0.0323, 0.9194], ["O", 0.1918, 0.7545, 0.909], ["O", 0.6072, 0.5512, 0.7192], ["Ge", 0.5844, 0.5615, 0.8871], ["O", 0.5244, 0.4836, 0.623], ["O", 0.9512, 0.1033, 0.6677], ["O", 0.8278, 0.1557, 0.6226], ["N", 0.8578, 0.3055, 0.6746], ["Al", 0.5524, 0.6874, 0.8021], ["O", 0.1833, 0.0748, 0.6662], ["N", 0.9398, 0.6486, 0.8138], ["O", 0.4575, 0.1014, 0.6738], ["Ge", 0.3238, 0.1177, 0.6893], ["O", 0.9321, 0.9431, 0.6246], ["Ge", 0.1854, 0.654, 0.94], ["Al", 0.6814, 0.9981, 0.94], ["Al", 0.5208, 0.8712, 0.6443], ["O", 0.1393, 0.3931, 0.7691], ["Al", 0.3098, 0.2245, 0.748], ["O", 0.4588, 0.4591, 0.9651], ["N", 0.3051, 0.6226, 0.9597], ["O", 0.6579, 0.8644, 0.624], ["Al", 0.5348, 0.3749, 0.9439], ["Ge", 0.9084, 0.1856, 0.6932], ["N", 0.0495, 0.345, 0.7104], ["Ge", 0.8267, 0.3059, 0.6381], ["Ge", 0.0645, 0.6372, 0.8401], ["N", 0.1214, 0.4925, 0.9119], ["O", 0.4663, 0.7578, 0.7851], ["O", 0.4869, 0.3985, 0.8656], ["O", 0.1069, 0.4778, 0.8203], ["Ge", 0.1296, 0.1384, 0.8041], ["O", 0.3049, 0.2642, 0.8192], ["O", 0.7986, 0.9492, 0.9196], ["Ge", 0.9036, 0.7018, 0.8883], ["Al", 0.4985, 0.4755, 0.6889], ["Al", 0.2545, 0.9133, 0.7367], ["O", 0.5799, 0.8178, 0.7304], ["O", 0.6085, 0.0331, 0.9062], ["Ge", 0.0108, 0.4572, 0.6883], ["Al", 0.8404, 0.8556, 0.9451], ["Al", 0.8162, 0.0001, 0.6435], ["O", 0.7198, 0.809, 0.684], ["O", 0.9333, 0.7567, 0.6722], ["Al", 0.4939, 0.1467, 0.6393], ["O", 0.8535, 0.9385, 0.8645], ["Al", 0.3076, 0.2836, 0.8573], ["Al", 0.0241, 0.7349, 0.6992], ["O", 0.9935, 0.0095, 0.9613], ["O", 0.7851, 0.0652, 0.7164], ["Ge", 0.1961, 0.4322, 0.7337], ["O", 0.7152, 0.7746, 0.8229], ["O", 0.8631, 0.3564, 0.7921], ["N", 0.2877, 0.6261, 0.7296], ["N", 0.7466, 0.601, 0.8677], ["Al", 0.6049, 0.4954, 0.7527], ["O", 0.8403, 0.6996, 0.9623], ["O", 0.6716, 0.9971, 0.6655], ["O", 0.6097, 0.5192, 0.9203], ["O", 0.6873, 0.847, 0.9623], ["O", 0.6939, 0.4153, 0.9632], ["Ge", 0.997, 0.1738, 0.9463], ["Al", 0.6543, 0.4162, 0.8532], ["Ge", 0.9256, 0.7251, 0.7566], ["O", 0.56, 0.8944, 0.8442], ["Al", 0.6747, 0.4982, 0.6371], ["Ge", 0.8893, 0.7901, 0.8145], ["O", 0.971, 0.4538, 0.6238], ["Al", 0.6783, 0.8369, 0.8568], ["O", 0.4188, 0.5394, 0.8216], ["N", 0.1537, 0.7942, 0.9592], ["O", 0.8957, 0.7488, 0.7217], ["Ge", 0.0152, 0.3484, 0.7953], ["Ge", 0.6558, 0.9098, 0.6991], ["Ge", 0.9604, 0.4626, 0.8977], ["Al", 0.2718, 0.2347, 0.6477], ["O", 0.4164, 0.2034, 0.9628], ["O", 0.3957, 0.9081, 0.7494], ["O", 0.2249, 0.3878, 0.8634], ["O", 0.7866, 0.542, 0.7633], ["O", 0.4709, 0.3291, 0.7676], ["Al", 0.7643, 0.6863, 0.6935], ["O", 0.2089, 0.8177, 0.7026], ["Ge", 0.4446, 0.0834, 0.9405]]}, "definitions": "The barrier for holes is the channel's valence edge less the insulator's, and that for electrons is the insulator's conduction edge less the channel's. By our own rule, the glass's valence edge passes over one filled level for every 20 anions, which in oxides usually puts it 0.2 to 0.7 eV under the highest, and with nitrogen can put it further. Its conduction edge passes over up to as many empty levels that are spread over fewer than ten atoms.", "run_times": ["r²SCAN and HSE06 on the channel's crystal (4 atoms): 11 s on 16 vCPUs (Intel Xeon).", "melt, quench and vibrations of the glass with PET-MAD, 6 runs (119 atoms): 2,036 to 2,453 s each on 4 vCPUs (AMD EPYC).", "r²SCAN relaxation of the glass in the DFT code, 6 runs (119 atoms): 156 to 549 s each on 16 vCPUs (AMD EPYC, Intel Xeon).", "levels of the glass in the DFT code, once with HSE06 and twice with dielectric-dependent PBE0, 6 runs (119 atoms): 254 to 769 s each on 16 vCPUs (AMD EPYC, Intel Xeon).", "melt and quench of the insulator on the channel with PET-MAD, 10 runs (306 atoms): 815 to 2,734 s each on 16 vCPUs (AMD EPYC, Intel Xeon).", "r²SCAN relaxation of the stack in the DFT code, 10 runs (396 atoms): 399 to 2,126 s each on 16 vCPUs (AMD EPYC, Intel Xeon)."]}